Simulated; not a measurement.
{"formula": "LaMn2Ge2", "space_group": "I4/mmm", "property": "magnetocrystalline anisotropy and orbital moments", "method": {"name": "r²SCAN with spin–orbit coupling, in the projected form, by second variation, summed by tetrahedra, without the spins' canting", "program": "dft", "known_error": "On 20 ferromagnetic metals in our tests, given their measured structures and orders, it had the measured easy direction for 16 and the anisotropy constant within a factor of two for 10, but another order can reverse its sign. r²SCAN has no unique form for spins that can tilt. On 60 random magnets with small cells, in the DFT code but with smearing, older PAW data and coarser k-meshes, the spin–orbit part in its multicollinear form, which we trust less, differed from the projected form's by a median of 21%, and had the other sign for 6."}, "notes": ["These values belong to the calculated collinear order, which may well not be the real one, and another order would have others.", "In the calculated order, spins are opposed in all of the Mn–Mn pairs at 2.99 Å and in none at 4.23 Å. The real crystal's pattern can be another.", "The anisotropy is for 0 K, and includes the dipolar energy. We haven't tested the orbital moments against measurements.", "The remaining notes are on the crystal's structure and ground state.", "r²SCAN can give a metal moments that are too large, or that the real one lacks, and can choose the wrong order.", "r²SCAN's large moments on Mn made several metals' volumes over 5% too large in our tests."], "caution": "The crystal's structure or ground state is in some doubt; see the notes after the results.", "structure": {"cell": {"a": 4.235, "c": 11.003}, "sites": [["La", "2a", 0, 0, 0], ["Mn", "4d", 0, 0.5, 0.25], ["Ge", "4e", 0, 0, 0.3798]], "relaxed_in": "r²SCAN", "starting_structure": "a calculated one from the Materials Project"}, "values": {"anisotropy_constant_MJ_per_m3": 0.64, "anisotropy_energy_meV_per_magnetic_atom": 0.2, "easy_axis": "c", "direction_is_clear_of_the_k_point_error": true, "orbital_moments_μB": {"spins along c": {"Mn": 0.008}, "spins along a": {"Mn": 0.01}}}, "measured": ["The measured direction of the moments is on a cone at 59° to c, at 28 K, by neutron diffraction, on a powder (Siebeneichler et al., Scientific Reports, 2022).", "A measured direction is that of the real order, which may not be the calculated one, and can change with temperature.", "Measured: magnetic anisotropy constant 0.22 MJ/m³ (K1, magnetization curves).", "Measured: magnetic anisotropy constant 0.225 MJ/m³ (single crystal, 0 K, magnetization)."], "ground_state": {"method": "r²SCAN", "program": "dft", "energy_above_hull_meV_per_atom": 0, "magnetic_order": "antiferromagnetic"}, "notes_on_the_results": {"notes": ["Spin–orbit coupling is added to the collinear state by second variation. In r²SCAN the spin moments within atomic spheres are Mn ±3.72 μB.", "The easy axis is c. Spins at right angles to it, along a, cost 0.197 meV per magnetic atom more, so K = 0.64 MJ/m³, to within about 0.03 from the k-points and how they are summed.", "In meV per magnetic atom, the energy along a less that along c is made of +0.127 from spin–orbit coupling in second variation with smearing, +0.012 from removing the smearing and +0.058 from the dipolar fields between the atoms (without a sample's shape). Half the change in each element's spin–orbit energy is La +0.032, Mn +0.054, Ge +0.038. That splits what two elements cause together equally between them, and would add up to the first part if second order were exact.", "Orbital moments are means over a site's atoms, projected on orthogonalised (Löwdin) atomic orbitals, in second variation, and positive where parallel to the atom's spin.", "The dipolar part is summed over the spin density of the run without spin–orbit coupling. It leaves out each atom's field on itself, taking an atom to be all the points that lie nearest to it. With touching spheres as the atoms, it would be +0.056 meV per magnetic atom, in place of +0.058.", "In its projected form, r²SCAN sees the spin density only along the direction that is being tested, so a tilt of the spins away from that direction has no exchange field. Symmetry lets the spins cant when they lie along some of these directions. The projected form leaves out the energy of that canting, which can exceed the whole anisotropy, and reverse its sign.", "The finest k-mesh has 784 points. The directions' energies are summed on it by tetrahedra, which have no smearing but converge more slowly with the k-mesh. The density, the spin and orbital moments and the elements' shares have a Gaussian smearing of 0.1 eV. The PAW data and the cutoff, of 528 eV, are the defaults of the DFT code.", "The remaining notes are on the crystal's structure and ground state.", "In its magnetic order, a distortion shifts atoms by up to 0.03 Å, which is averaged out in the structure that is given."]}, "run_times": {"this_property": ["r²SCAN single point (20 atoms, 98 k-points, spin-polarised): 36 s on 8 vCPUs (Intel Xeon).", "NumPy and SciPy, dipolar sum over the spin density: 12 s on 8 vCPUs (Intel Xeon).", "r²SCAN single point with force-theorem magnetic anisotropy, continued from the converged state, 2 runs (20 atoms, 98 k-points, spin-polarised): 3.0 min and 9.5 min (784-point k-mesh for the non-self-consistent bands) on 8 vCPUs (Intel Xeon).", "Together these used 1.8 vCPU-hours."]}}